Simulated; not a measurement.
{"material": "amorphous Y₀.₆Al₀.₄O₀.₉₁N₀.₃₉ on Si", "family": "amorphous insulators on silicon, germanium and other cubic channels", "design": {"channel": "Si", "host": "Y", "guest": "Al", "share": 0.4, "nitrogen": 0.3}, "what": "one periodic stack of amorphous Y₀.₆Al₀.₄O₀.₉₁N₀.₃₉ and Si(001), with two interfaces", "formula": "Al21Y32N25O58Si88", "method": "A stack is periodic, with two abrupt interfaces on Si(001), and has no native oxide, interlayer, hydrogen or fixed charge. The insulator has just enough extra anions to take the electrons of the faces' cut bonds. The insulator was melted and quenched between the faces by the learned potential PET-MAD, with every mass set to 25 u, under restraints that keep the channel whole, its back bonds free of anions, the anions apart and the film unpolarised. Then r²SCAN relaxed it for up to about eight steps at one k-point, with the channel's inner planes held, and lined up the two sides by the potentials at their atoms. The insulator's edges are medians over 6 cells of the glass alone, which PET-MAD quenched and r²SCAN relaxed. They are from PBE0 with 1/ε∞ of exact exchange, in one snapshot of PET-MAD's zero-point and 300 K vibrations. The channel's edges are HSE06's at r²SCAN's lattice, with the valence edge raised as spin–orbit coupling raises r²SCAN's. The code is our DFT code, but for the channel's lattice and spin–orbit shift and the glass's ε∞, which are VASP's.", "check_against_measurements": {"summary": "This method failed its check, against internal photoemission from one group on 12 channels and photoemission from seven groups on silicon. Between channels, a change in the insulator's conduction edge over the channel's valence edge was 0.68 eV off (root mean square), where 0.5 was allowed and predicting no change gives 0.70. A change of insulator was 0.69 eV off for electrons, against 0.64, and 0.87 for holes, against 0.92. Without silica, both were about twice as far off as predicting no change. Against internal photoemission, the conduction edges of insulators other than silica lay 0.5 eV too low on silicon, on average, and 0.5 eV too high on germanium. Barriers for holes were 0.7 eV too high on average, and Al₂O₃'s and HfO₂'s on silicon 0.9 to 2.3 eV too high. Nine of the alloy channels weren't compared, SiGe among them. The channel's gap, which the barrier for electrons subtracts, is unchecked, as are the density, the permittivity and the bonds.", "properties": {}}, "caveats": ["The potential feels no long-range field, and it sets where the ions near the interface end up, and so the interface's dipole. Melting eight pairs again in r²SCAN moved their mean barriers by up to 0.7 eV, and the standard errors leave that out.", "A stack has a gap if r²SCAN gives it over 0.3 eV at its one k-point. The others are averaged in, and the mean is unsound if they are the majority.", "By our own rule, a cell is partly crystallised if its cations' strongest Bragg peak is over half a perfect crystal's. Glassy ones have 0.15 to 0.4 of it, and some lie between.", "The hybrid's gaps of these glasses can miss those of real films by about 2 eV either way. Silica's is 9.9 eV against a measured 8.9 (Afanas'ev and Stesmans, 2000)."], "against_photoemission": "This very pair wasn't compared. In the check's Y₂O₃ on Si, the insulator's conduction edge over the channel's valence edge is 0.13 eV below the median of 2 series of measurements (whose values span 0.4 eV), and the barrier for holes is 0.14 eV below the median of 2 series of measurements (whose values span 0.8 eV). Nitrogen moves the valence edge, and this design may miss by another amount.", "this_stack": {"electron_barrier_ev": 1.413, "hole_barrier_ev": 1.754, "r2scan_gap_at_one_k_point_ev": 1.145}, "mean_of_all_stacks": {"electron_barrier_ev": 1.433, "hole_barrier_ev": 1.738, "percent_with_a_gap": 60.0}, "partly_crystallised": false, "strongest_bragg_peak_of_the_cations": 0.238, "mean_atom_of_the_channel_faces": {"bonds_to_insulator_anions": 2.0, "bonds_to_insulator_cations": 0.0, "bonds_along_the_face": 0.0, "share_with_under_four_bonds": 0.0}, "largest_force_left_ev_angstrom": 0.091, "quench_ps": 13.8, "structure_from_learned_potential": {"lattice_angstrom": [[10.88, 0.0, 0.0], [0.0, 10.88, 0.0], [0.0, 0.0, 31.807]], "sites_fractional": [["Si", 0.9985, 0.9904, 0.4253], ["Si", 0.284, 0.2688, 0.427], ["Si", 0.9686, 0.4948, 0.4268], ["Si", 0.2778, 0.7541, 0.4305], ["Si", 0.4704, 0.9841, 0.4325], ["Si", 0.777, 0.2639, 0.4253], ["Si", 0.4796, 0.4943, 0.4294], ["Si", 0.7722, 0.7935, 0.4297], ["Si", 0.1254, 0.3798, 0.3886], ["Si", 0.3753, 0.1211, 0.3845], ["Si", 0.1326, 0.868, 0.3859], ["Si", 0.3822, 0.6283, 0.3826], ["Si", 0.6218, 0.3746, 0.3884], ["Si", 0.8831, 0.1256, 0.383], ["Si", 0.6246, 0.8905, 0.388], ["Si", 0.8642, 0.6363, 0.386], ["Si", 0.006, 0.2545, 0.3424], ["Si", 0.2484, 0.9981, 0.3422], ["Si", 0.0018, 0.7491, 0.3428], ["Si", 0.2502, 0.5022, 0.3429], ["Si", 0.5024, 0.249, 0.3431], ["Si", 0.7503, 0.0046, 0.342], ["Si", 0.5077, 0.7566, 0.3427], ["Si", 0.746, 0.5001, 0.3437], ["Si", 0.125, 0.125, 0.2993], ["Si", 0.375, 0.375, 0.2993], ["Si", 0.125, 0.625, 0.2993], ["Si", 0.375, 0.875, 0.2993], ["Si", 0.625, 0.125, 0.2993], ["Si", 0.875, 0.375, 0.2993], ["Si", 0.625, 0.625, 0.2993], ["Si", 0.875, 0.875, 0.2993], ["Si", 0.0, 0.0, 0.2565], ["Si", 0.25, 0.25, 0.2565], ["Si", 0.0, 0.5, 0.2565], ["Si", 0.25, 0.75, 0.2565], ["Si", 0.5, 0.0, 0.2565], ["Si", 0.75, 0.25, 0.2565], ["Si", 0.5, 0.5, 0.2565], ["Si", 0.75, 0.75, 0.2565], ["Si", 0.125, 0.375, 0.2138], ["Si", 0.375, 0.125, 0.2138], ["Si", 0.125, 0.875, 0.2138], ["Si", 0.375, 0.625, 0.2138], ["Si", 0.625, 0.375, 0.2138], ["Si", 0.875, 0.125, 0.2138], ["Si", 0.625, 0.875, 0.2138], ["Si", 0.875, 0.625, 0.2138], ["Si", 0.0, 0.25, 0.171], ["Si", 0.25, 0.0, 0.171], ["Si", 0.0, 0.75, 0.171], ["Si", 0.25, 0.5, 0.171], ["Si", 0.5, 0.25, 0.171], ["Si", 0.75, 0.0, 0.171], ["Si", 0.5, 0.75, 0.171], ["Si", 0.75, 0.5, 0.171], ["Si", 0.125, 0.125, 0.1283], ["Si", 0.375, 0.375, 0.1283], ["Si", 0.125, 0.625, 0.1283], ["Si", 0.375, 0.875, 0.1283], ["Si", 0.625, 0.125, 0.1283], ["Si", 0.875, 0.375, 0.1283], ["Si", 0.625, 0.625, 0.1283], ["Si", 0.875, 0.875, 0.1283], ["Si", 0.9972, 0.9994, 0.0839], ["Si", 0.2485, 0.2496, 0.0848], ["Si", 0.0031, 0.4961, 0.0855], ["Si", 0.2442, 0.7531, 0.0844], ["Si", 0.5055, 0.9933, 0.086], ["Si", 0.7434, 0.2553, 0.0869], ["Si", 0.4948, 0.504, 0.0838], ["Si", 0.7462, 0.7533, 0.0839], ["Si", 0.1232, 0.3705, 0.0395], ["Si", 0.3725, 0.1119, 0.0469], ["Si", 0.1169, 0.8728, 0.0389], ["Si", 0.3657, 0.6279, 0.0403], ["Si", 0.617, 0.3734, 0.0419], ["Si", 0.8632, 0.1285, 0.0451], ["Si", 0.6159, 0.8697, 0.0367], ["Si", 0.8769, 0.624, 0.0451], ["Si", 0.9659, 0.2637, 0.0004], ["Si", 0.2675, 0.9792, 0.0001], ["Si", 0.0136, 0.719, 0.9968], ["Si", 0.2276, 0.5176, 0.9958], ["Si", 0.5048, 0.2198, 0.0039], ["Si", 0.7256, 0.0297, 0.9991], ["Si", 0.451, 0.7675, 0.9905], ["Si", 0.7659, 0.4862, 0.004], ["N", 0.7348, 0.5777, 0.7976], ["O", 0.9776, 0.2685, 0.7026], ["O", 0.8707, 0.3834, 0.9888], ["O", 0.7996, 0.9931, 0.9554], ["Y", 0.568, 0.7721, 0.6081], ["Al", 0.5265, 0.2274, 0.7612], ["Al", 0.1468, 0.8137, 0.7962], ["Y", 0.4558, 0.2871, 0.5063], ["O", 0.1465, 0.8097, 0.6424], ["N", 0.6877, 0.5957, 0.6317], ["N", 0.0284, 0.6341, 0.6992], ["Y", 0.5464, 0.7818, 0.7387], ["Y", 0.8296, 0.9619, 0.5975], ["O", 0.1724, 0.7927, 0.5562], ["O", 0.1463, 0.2053, 0.7903], ["Y", 0.4288, 0.4081, 0.6881], ["Y", 0.5521, 0.1531, 0.6317], ["Al", 0.7537, 0.0499, 0.7653], ["O", 0.4389, 0.1399, 0.5566], ["N", 0.7623, 0.7717, 0.8863], ["O", 0.1204, 0.6188, 0.9835], ["N", 0.4382, 0.3716, 0.6179], ["N", 0.5304, 0.5768, 0.7209], ["N", 0.9901, 0.2102, 0.9513], ["O", 0.5674, 0.5323, 0.8738], ["Y", 0.4317, 0.7073, 0.5107], ["O", 0.6176, 0.1153, 0.8493], ["O", 0.7414, 0.3507, 0.8442], ["N", 0.5091, 0.3931, 0.7888], ["O", 0.1854, 0.0388, 0.7244], ["Al", 0.6311, 0.4931, 0.7605], ["O", 0.5008, 0.0564, 0.477], ["N", 0.7407, 0.7507, 0.7113], ["O", 0.6063, 0.1168, 0.9835], ["O", 0.8205, 0.0339, 0.7146], ["O", 0.2153, 0.4638, 0.8192], ["Y", 0.2384, 0.686, 0.694], ["O", 0.0669, 0.3095, 0.5058], ["N", 0.5107, 0.2155, 0.7015], ["Y", 0.1967, 0.4671, 0.4873], ["O", 0.0035, 0.7503, 0.8073], ["O", 0.2364, 0.7254, 0.7632], ["Al", 0.7567, 0.8523, 0.5223], ["N", 0.6559, 0.962, 0.6418], ["N", 0.9742, 0.6497, 0.6094], ["O", 0.6556, 0.3146, 0.9277], ["O", 0.6393, 0.2898, 0.5365], ["Y", 0.3753, 0.0397, 0.7009], ["O", 0.3872, 0.8607, 0.4468], ["O", 0.267, 0.209, 0.4751], ["N", 0.9407, 0.5162, 0.8734], ["O", 0.0278, 0.978, 0.8976], ["O", 0.765, 0.2075, 0.4725], ["Y", 0.8919, 0.661, 0.7531], ["O", 0.9392, 0.751, 0.9538], ["Y", 0.727, 0.7584, 0.9508], ["O", 0.7488, 0.4701, 0.7183], ["Al", 0.8119, 0.6371, 0.5913], ["O", 0.8656, 0.3849, 0.4386], ["N", 0.6949, 0.2074, 0.7699], ["O", 0.2833, 0.457, 0.953], ["O", 0.4769, 0.757, 0.8034], ["O", 0.4537, 0.9591, 0.887], ["Y", 0.0099, 0.0684, 0.688], ["O", 0.524, 0.5595, 0.4727], ["Y", 0.4923, 0.9746, 0.8208], ["O", 0.9715, 0.4354, 0.7958], ["Y", 0.2032, 0.2597, 0.9367], ["Al", 0.1304, 0.1551, 0.5011], ["Al", 0.7372, 0.1645, 0.5246], ["O", 0.8649, 0.0739, 0.8057], ["Al", 0.1362, 0.6977, 0.5983], ["O", 0.9709, 0.0888, 0.6235], ["N", 0.2303, 0.5698, 0.6197], ["N", 0.3945, 0.1219, 0.7803], ["Al", 0.9908, 0.7455, 0.6579], ["Y", 0.0996, 0.3651, 0.7485], ["N", 0.258, 0.4722, 0.7216], ["Y", 0.8845, 0.3843, 0.5123], ["Y", 0.2688, 0.9494, 0.5864], ["N", 0.3715, 0.3888, 0.4462], ["N", 0.3487, 0.8719, 0.9726], ["O", 0.7088, 0.7804, 0.4762], ["Y", 0.6407, 0.4261, 0.5946], ["O", 0.3346, 0.0879, 0.6357], ["O", 0.8984, 0.8757, 0.4405], ["N", 0.24, 0.6799, 0.4758], ["Y", 0.0322, 0.1046, 0.8416], ["Al", 0.3607, 0.5026, 0.5899], ["O", 0.4631, 0.3238, 0.8753], ["O", 0.2161, 0.0693, 0.9629], ["Y", 0.5201, 0.4608, 0.9356], ["Al", 0.7593, 0.901, 0.6841], ["Al", 0.839, 0.4779, 0.8271], ["O", 0.3161, 0.4084, 0.5417], ["O", 0.6402, 0.9378, 0.7728], ["Al", 0.9193, 0.072, 0.9252], ["O", 0.1131, 0.3006, 0.8711], ["Al", 0.2316, 0.0698, 0.7776], ["Al", 0.0168, 0.1803, 0.581], ["O", 0.9063, 0.9042, 0.5321], ["O", 0.68, 0.0137, 0.5349], ["Y", 0.3094, 0.278, 0.8332], ["N", 0.7336, 0.7769, 0.5716], ["Y", 0.054, 0.4774, 0.6434], ["N", 0.0729, 0.031, 0.4687], ["N", 0.1549, 0.1033, 0.5561], ["Y", 0.2768, 0.2486, 0.5922], ["O", 0.7208, 0.5461, 0.9597], ["O", 0.2973, 0.151, 0.8883], ["O", 0.7055, 0.2783, 0.6366], ["Y", 0.5275, 0.1519, 0.9088], ["Al", 0.5764, 0.3958, 0.8432], ["Y", 0.0673, 0.8451, 0.5008], ["O", 0.4284, 0.2653, 0.9626], ["Al", 0.754, 0.1836, 0.8311], ["Y", 0.2652, 0.9602, 0.9039], ["O", 0.0846, 0.3126, 0.6046], ["Al", 0.0699, 0.4402, 0.845], ["O", 0.8748, 0.1946, 0.5518], ["O", 0.5228, 0.6891, 0.9543], ["Y", 0.7639, 0.2713, 0.7034], ["Y", 0.6283, 0.694, 0.8438], ["Y", 0.844, 0.3528, 0.915], ["N", 0.4467, 0.8732, 0.555], ["Y", 0.9491, 0.7342, 0.88], ["Al", 0.6835, 0.6007, 0.6879], ["O", 0.8071, 0.5014, 0.559], ["O", 0.0006, 0.5361, 0.4755], ["O", 0.4705, 0.6057, 0.5695], ["O", 0.9073, 0.8829, 0.6593], ["O", 0.8589, 0.1657, 0.8812], ["N", 0.191, 0.9576, 0.8196], ["Al", 0.5088, 0.0097, 0.5319], ["O", 0.4003, 0.8414, 0.696], ["Y", 0.35, 0.56, 0.7789]]}, "structure_after_r2scan": {"lattice_angstrom": [[10.88, 0.0, 0.0], [0.0, 10.88, 0.0], [0.0, 0.0, 31.807]], "sites_fractional": [["Si", 0.001, 0.9923, 0.4249], ["Si", 0.287, 0.2701, 0.4274], ["Si", 0.9726, 0.4938, 0.4262], ["Si", 0.2813, 0.7563, 0.4306], ["Si", 0.4746, 0.9859, 0.4316], ["Si", 0.7806, 0.2642, 0.425], ["Si", 0.4836, 0.4954, 0.4291], ["Si", 0.7753, 0.7956, 0.4298], ["Si", 0.1278, 0.3782, 0.3885], ["Si", 0.3757, 0.1222, 0.3844], ["Si", 0.1338, 0.8689, 0.3862], ["Si", 0.3842, 0.6299, 0.3827], ["Si", 0.624, 0.3745, 0.3886], ["Si", 0.8846, 0.1261, 0.3826], ["Si", 0.6273, 0.8905, 0.3875], ["Si", 0.8665, 0.6365, 0.3863], ["Si", 0.0067, 0.2552, 0.3419], ["Si", 0.2492, 0.9984, 0.342], ["Si", 0.0027, 0.7501, 0.3427], ["Si", 0.2518, 0.5027, 0.3429], ["Si", 0.5033, 0.2497, 0.3429], ["Si", 0.7517, 0.0053, 0.3416], ["Si", 0.5085, 0.7574, 0.3423], ["Si", 0.7478, 0.5006, 0.3436], ["Si", 0.125, 0.125, 0.2993], ["Si", 0.375, 0.375, 0.2993], ["Si", 0.125, 0.625, 0.2993], ["Si", 0.375, 0.875, 0.2993], ["Si", 0.625, 0.125, 0.2993], ["Si", 0.875, 0.375, 0.2993], ["Si", 0.625, 0.625, 0.2993], ["Si", 0.875, 0.875, 0.2993], ["Si", 0.0, 0.0, 0.2565], ["Si", 0.25, 0.25, 0.2565], ["Si", 0.0, 0.5, 0.2565], ["Si", 0.25, 0.75, 0.2565], ["Si", 0.5, 0.0, 0.2565], ["Si", 0.75, 0.25, 0.2565], ["Si", 0.5, 0.5, 0.2565], ["Si", 0.75, 0.75, 0.2565], ["Si", 0.125, 0.375, 0.2138], ["Si", 0.375, 0.125, 0.2138], ["Si", 0.125, 0.875, 0.2138], ["Si", 0.375, 0.625, 0.2138], ["Si", 0.625, 0.375, 0.2138], ["Si", 0.875, 0.125, 0.2138], ["Si", 0.625, 0.875, 0.2138], ["Si", 0.875, 0.625, 0.2138], ["Si", 0.0, 0.25, 0.171], ["Si", 0.25, 0.0, 0.171], ["Si", 0.0, 0.75, 0.171], ["Si", 0.25, 0.5, 0.171], ["Si", 0.5, 0.25, 0.171], ["Si", 0.75, 0.0, 0.171], ["Si", 0.5, 0.75, 0.171], ["Si", 0.75, 0.5, 0.171], ["Si", 0.125, 0.125, 0.1283], ["Si", 0.375, 0.375, 0.1283], ["Si", 0.125, 0.625, 0.1283], ["Si", 0.375, 0.875, 0.1283], ["Si", 0.625, 0.125, 0.1283], ["Si", 0.875, 0.375, 0.1283], ["Si", 0.625, 0.625, 0.1283], ["Si", 0.875, 0.875, 0.1283], ["Si", 0.9977, 0.9986, 0.0841], ["Si", 0.249, 0.2494, 0.085], ["Si", 0.0033, 0.496, 0.0856], ["Si", 0.2447, 0.7523, 0.0843], ["Si", 0.5059, 0.9935, 0.0862], ["Si", 0.7441, 0.2545, 0.087], ["Si", 0.4951, 0.5037, 0.084], ["Si", 0.7467, 0.7532, 0.0838], ["Si", 0.1239, 0.3699, 0.0396], ["Si", 0.3726, 0.1121, 0.0473], ["Si", 0.1171, 0.8724, 0.0389], ["Si", 0.3677, 0.6279, 0.0404], ["Si", 0.6171, 0.373, 0.0421], ["Si", 0.8649, 0.1282, 0.0453], ["Si", 0.6168, 0.8694, 0.0366], ["Si", 0.877, 0.6241, 0.0449], ["Si", 0.9669, 0.2632, 0.0007], ["Si", 0.2696, 0.9783, 0.0007], ["Si", 0.0154, 0.7174, 0.9969], ["Si", 0.2293, 0.5174, 0.9965], ["Si", 0.5057, 0.2188, 0.0043], ["Si", 0.727, 0.0295, 0.9997], ["Si", 0.4544, 0.7671, 0.991], ["Si", 0.7668, 0.4843, 0.0042], ["N", 0.7346, 0.5796, 0.7984], ["O", 0.9823, 0.271, 0.7024], ["O", 0.872, 0.3822, 0.9891], ["O", 0.8003, 0.9935, 0.9558], ["Y", 0.5758, 0.7766, 0.6076], ["Al", 0.5291, 0.2283, 0.7612], ["Al", 0.147, 0.8137, 0.7954], ["Y", 0.4654, 0.2963, 0.5055], ["O", 0.1526, 0.8095, 0.6434], ["N", 0.6942, 0.597, 0.6319], ["N", 0.0339, 0.634, 0.7003], ["Y", 0.5497, 0.7829, 0.7394], ["Y", 0.8389, 0.9612, 0.5978], ["O", 0.1749, 0.7959, 0.5574], ["O", 0.1469, 0.2049, 0.7905], ["Y", 0.4345, 0.4099, 0.6876], ["Y", 0.5596, 0.154, 0.6324], ["Al", 0.7556, 0.0507, 0.7654], ["O", 0.4496, 0.1481, 0.5553], ["N", 0.7634, 0.7724, 0.8867], ["O", 0.1224, 0.618, 0.9833], ["N", 0.4465, 0.3744, 0.6176], ["N", 0.5332, 0.578, 0.7211], ["N", 0.9918, 0.2102, 0.9515], ["O", 0.5661, 0.5306, 0.874], ["Y", 0.4411, 0.71, 0.5105], ["O", 0.6177, 0.1162, 0.8495], ["O", 0.7413, 0.351, 0.8445], ["N", 0.5109, 0.3933, 0.7888], ["O", 0.1881, 0.0402, 0.724], ["Al", 0.6333, 0.4944, 0.761], ["O", 0.5078, 0.0558, 0.4761], ["N", 0.7444, 0.7517, 0.7118], ["O", 0.6076, 0.1164, 0.984], ["O", 0.8251, 0.0346, 0.7151], ["O", 0.2136, 0.4618, 0.8172], ["Y", 0.2433, 0.6866, 0.6944], ["O", 0.0738, 0.312, 0.5066], ["N", 0.5156, 0.2175, 0.7013], ["Y", 0.2028, 0.4722, 0.4875], ["O", 0.0039, 0.7501, 0.8066], ["O", 0.2393, 0.724, 0.7637], ["Al", 0.7626, 0.8556, 0.5225], ["N", 0.6641, 0.9632, 0.6415], ["N", 0.9814, 0.6498, 0.6104], ["O", 0.6561, 0.3135, 0.9275], ["O", 0.6511, 0.2944, 0.5354], ["Y", 0.3787, 0.0421, 0.701], ["O", 0.391, 0.8626, 0.4456], ["O", 0.2746, 0.2104, 0.4755], ["N", 0.9405, 0.5171, 0.8731], ["O", 0.0306, 0.9786, 0.8982], ["O", 0.7726, 0.205, 0.472], ["Y", 0.8935, 0.6573, 0.753], ["O", 0.9424, 0.7493, 0.9534], ["Y", 0.7297, 0.7549, 0.9511], ["O", 0.7525, 0.4726, 0.7192], ["Al", 0.8194, 0.6379, 0.5919], ["O", 0.8683, 0.3855, 0.4382], ["N", 0.6975, 0.2083, 0.7704], ["O", 0.2853, 0.4569, 0.9537], ["O", 0.4788, 0.7581, 0.804], ["O", 0.4532, 0.9591, 0.887], ["Y", 0.0143, 0.0702, 0.6879], ["O", 0.5281, 0.5549, 0.4736], ["Y", 0.4923, 0.9753, 0.821], ["O", 0.9692, 0.434, 0.7957], ["Y", 0.2035, 0.2596, 0.9371], ["Al", 0.1368, 0.1575, 0.5007], ["Al", 0.7458, 0.1651, 0.5244], ["O", 0.8653, 0.0723, 0.8063], ["Al", 0.1425, 0.699, 0.5993], ["O", 0.9831, 0.0866, 0.6229], ["N", 0.2377, 0.5712, 0.6199], ["N", 0.3957, 0.1234, 0.7801], ["Al", 0.9964, 0.7448, 0.6589], ["Y", 0.1028, 0.3671, 0.7491], ["N", 0.2624, 0.4701, 0.7208], ["Y", 0.8901, 0.3849, 0.5123], ["Y", 0.2731, 0.9505, 0.5869], ["N", 0.3741, 0.3913, 0.4449], ["N", 0.3517, 0.8718, 0.9734], ["O", 0.7112, 0.7842, 0.4765], ["Y", 0.6494, 0.4267, 0.5948], ["O", 0.3431, 0.0917, 0.6353], ["O", 0.9008, 0.8785, 0.4405], ["N", 0.2467, 0.6837, 0.4764], ["Y", 0.0333, 0.1034, 0.8418], ["Al", 0.3686, 0.506, 0.5899], ["O", 0.4624, 0.3223, 0.8754], ["O", 0.2183, 0.0694, 0.9635], ["Y", 0.5205, 0.4592, 0.9362], ["Al", 0.7649, 0.9017, 0.6845], ["Al", 0.8382, 0.4785, 0.8274], ["O", 0.3248, 0.4137, 0.5414], ["O", 0.6394, 0.9413, 0.7722], ["Al", 0.9206, 0.0724, 0.9256], ["O", 0.1141, 0.3028, 0.8709], ["Al", 0.2328, 0.0704, 0.7773], ["Al", 0.0263, 0.1802, 0.5807], ["O", 0.913, 0.9045, 0.5321], ["O", 0.6862, 0.0154, 0.5349], ["Y", 0.3085, 0.2772, 0.8338], ["N", 0.742, 0.7775, 0.5716], ["Y", 0.0632, 0.4761, 0.6436], ["N", 0.0765, 0.0351, 0.468], ["N", 0.1633, 0.103, 0.5554], ["Y", 0.2878, 0.25, 0.5906], ["O", 0.7224, 0.5423, 0.9594], ["O", 0.2939, 0.1495, 0.888], ["O", 0.7116, 0.2804, 0.6375], ["Y", 0.5277, 0.1508, 0.9089], ["Al", 0.5761, 0.3942, 0.8437], ["Y", 0.0758, 0.8494, 0.501], ["O", 0.43, 0.2637, 0.9627], ["Al", 0.755, 0.1833, 0.8314], ["Y", 0.2651, 0.9595, 0.9053], ["O", 0.0946, 0.3118, 0.6049], ["Al", 0.0687, 0.44, 0.8445], ["O", 0.8831, 0.1944, 0.552], ["O", 0.5258, 0.6891, 0.9545], ["Y", 0.7692, 0.2729, 0.7045], ["Y", 0.6277, 0.6936, 0.8452], ["Y", 0.8445, 0.3532, 0.9151], ["N", 0.4517, 0.8781, 0.5551], ["Y", 0.9494, 0.7347, 0.8799], ["Al", 0.6867, 0.6025, 0.6881], ["O", 0.8171, 0.5018, 0.5599], ["O", 0.0062, 0.5362, 0.4744], ["O", 0.4761, 0.611, 0.5695], ["O", 0.9136, 0.8826, 0.6602], ["O", 0.8603, 0.1654, 0.8813], ["N", 0.1907, 0.9577, 0.8186], ["Al", 0.5144, 0.0146, 0.5313], ["O", 0.4045, 0.8439, 0.6965], ["Y", 0.3528, 0.5586, 0.7786]]}, "definitions": "The barrier for holes is the channel's valence edge less the insulator's, and that for electrons is the insulator's conduction edge less the channel's. By our own rule, the glass's valence edge passes over one filled level for every 20 anions, which in oxides usually puts it 0.2 to 0.7 eV under the highest, and with nitrogen can put it further. Its conduction edge passes over up to as many empty levels that are spread over fewer than ten atoms.", "run_times": ["r²SCAN and HSE06 on the channel's crystal in our DFT code (8 atoms): 26 s on 16 vCPUs (Intel Xeon).", "melt, quench and vibrations of the glass with PET-MAD, 6 runs (115 atoms): 888 to 2,512 s each on 4 vCPUs (AMD EPYC, Intel Xeon).", "r²SCAN relaxation of the glass in our DFT code, 6 runs (115 atoms): 103 to 400 s each on 16 vCPUs (AMD EPYC, Intel Xeon).", "levels of the glass in our DFT code, once with HSE06 and twice with dielectric-dependent PBE0, 6 runs (115 atoms): 204 to 385 s each on 16 vCPUs (AMD EPYC, Intel Xeon).", "melt and quench of the insulator on the channel with PET-MAD, 10 runs (224 atoms): 1,008 to 1,258 s each on 16 vCPUs (AMD EPYC).", "r²SCAN relaxation of the stack in our DFT code, 10 runs (224 atoms): 82 to 234 s each on 16 vCPUs (AMD EPYC, Intel Xeon)."]}